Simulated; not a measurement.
{"formula": "Nb5B2As", "space_group": "I4/mcm", "property": "plasma frequency and Fermi velocity", "method": {"name": "r²SCAN", "program": "The DFT code and BoltzTraP2 26.3.1", "known_error": "In our tests on 28 metals, its plasma frequencies missed the measured ones by 13% in the median and were mostly too high, most of all in the magnets Fe and FeSn, at 1.7 and 2.6 times the measured."}, "notes": ["BoltzTraP2 interpolated the bands from 625 irreducible k-points. The sums over the Fermi surface are at 300 K, without spin–orbit coupling. The plasma frequency is Drude's, unscreened. All electrons are taken to have one mean free path λ, which isn't calculated. Correlations that make electrons heavier are left out."], "structure": {"cell": {"a": 6.266, "c": 11.655}, "sites": [["Nb", "4c", 0, 0, 0], ["Nb", "16l", 0.1668, 0.6668, 0.1375], ["B", "8h", 0.3851, 0.8851, 0], ["As", "4a", 0, 0, 0.25]], "relaxed_in": "r²SCAN", "starting_structure": "a calculated one from the Alexandria database"}, "values": {"plasma_frequency_eV": 3.12, "rms_fermi_velocity_1e5_m_per_s": 4.54, "resistivity_times_mean_free_path_1e-16_ohm_m2": 25.3, "lowest_plasma_frequency_eV": 3.11, "highest_plasma_frequency_eV": 3.12, "resistivity_times_mean_free_path_along_best_axis_1e-16_ohm_m2": 25.0, "resistivity_times_mean_free_path_along_worst_axis_1e-16_ohm_m2": 25.5}, "ground_state": {"method": "r²SCAN", "program": "dft", "energy_above_hull_meV_per_atom": 0, "magnetic_order": "none"}, "notes_on_the_results": {"notes": ["The plasma frequency is 3.11 eV in the ab plane and 3.12 along c, with a root mean square of 3.12. On their own k-mesh, these sums have 0.26 states per eV and atom at the Fermi level.", "The resistivity times λ is 25.5 × 10⁻¹⁶ Ω m² in the ab plane and 25.0 along c, with a harmonic mean of 25.3."]}, "run_times": {"this_property": ["r²SCAN single point with band energies, 7 runs (16 atoms, 200 k-points): from 6 s (bands at 46 k-points) to 36 s (bands at 625 k-points) on 16 vCPUs (AMD EPYC), summing to 2.9 min.", "BoltzTraP2, band interpolation and Boltzmann transport, 4 runs (16 atoms, 10 bands): from 5 s (100 irreducible k-points) to 8 s (625 irreducible k-points) on 4 vCPUs, summing to 25 s.", "Together these used 48 vCPU-minutes."]}}